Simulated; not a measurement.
{"material": "amorphous Al₅₄P₂₃Si₂₃ oxide", "family": "silicate glasses and oxynitrides", "design": {"base": "Al", "second": "Si", "second_percent": 23, "third": "P", "third_percent": 23, "fourth": null, "fourth_percent": 0, "nitrogen": 0}, "nominal_atomic_percent": {"Al": 18.98, "O": 64.85, "P": 8.08, "Si": 8.08}, "method": "One cell of this glass, which learned potentials quenched from the melt and DFT then relaxed. One cell's values scatter about the glass's. Springs kept the hot anions from pairing. So fast a quench leaves more disorder than a real glass has, and the composition may really crystallise or unmix. VASP then calculated the cells in r²SCAN+rVV10 at one k-point, without spin. A cell counts as relaxed if no force is over 0.15 eV/Å. A learned potential proposes how the ions follow a strain or a field, and directions in which it slides are pinned. That can leave one cell's modulus a fifth too high. The moduli are Voigt's averages, an upper bound. Neighbours are counted within 1.32 times the cation's usual distance to its three nearest anions, and their means are over the cations. The mean bond length averages each kind of bond's median. The formation energy is from the elements' crystals and molecules, whose runs had their own cutoff and k-meshes, with no correction. The electrons' responses are plain r²SCAN's. The spectrum is of independent electrons on a finer mesh, with the empty bands raised by HSE06's shift. Tauc's line is fitted where α is 30,000 to 200,000 per cm, and no gap is given where it ends well below the cells' lowest transitions. The index is at 633 nm, from ε∞ in a finite field, with that spectrum's dispersion.", "check_against_measurements": {"summary": "Against measurements on dense films and bulk glasses of oxides and oxynitrides, this method's mean error, and its root-mean-square error in a change, were: density 1% low and 5% (45 cases); Young's modulus 18% low and 21% (29 cases); index 1% high and 3% (34 cases); dielectric constant κ 3% low and 37% (76 cases); Tauc gap 13% low and 23% (31 cases, and 1 with no value). Over amorphous materials of all sorts, they were 1% high and 2% for 50 bond lengths, and 1% high and 13% for 53 coordination numbers. No formation energy or thermal conductivity was compared.", "properties": {"density": {"bar": "met", "least_change_taken_as_resolved": "12%"}, "Young's modulus": {"bar": "missed, with an error in a change of 21% (23% among films), against a bar of 11% and 64% for predicting no change", "least_change_taken_as_resolved": "26%"}, "refractive index": {"bar": "missed, with an error in a change of 4.1% among films, against a bar of 3.5% and 19% for predicting no change", "least_change_taken_as_resolved": "7%"}, "dielectric constant κ": {"bar": "missed, with an error in a change of 37% (45% among films), against a bar of 15% and 90% for predicting no change", "least_change_taken_as_resolved": "45%"}, "Tauc gap": {"bar": "missed, with an error in a change of 23%, against a bar of 9% and 39% for predicting no change", "least_change_taken_as_resolved": "26%"}, "mean bond length": {"bar": "missed, with an error in a change of 2.7% among films, against a bar of 2% and 22% for predicting no change", "least_change_taken_as_resolved": "4%"}, "mean coordination number": {"bar": "missed, with an error in a change of 13% (15% among films), against a bar of 10% and 69% for predicting no change", "least_change_taken_as_resolved": "17%"}}}, "atoms_in_the_cell": {"Al": 18, "O": 63, "P": 8, "Si": 8}, "density_g_per_cm3": 2.529, "youngs_modulus_gpa": 82.007, "mean_coordination": 4.147, "mean_bond_length_angstrom": 1.687, "formation_energy_ev_per_atom": -2.931, "static_dielectric_constant": 4.799, "refractive_index": 1.526, "tauc_gap_ev": 6.746, "bulk_modulus_gpa": 56.779, "shear_modulus_gpa": 32.561, "electronic_dielectric_constant": 2.304, "hse06_gap_between_levels_at_gamma_ev": 6.224, "failures": [], "structure_from_the_learned_potential": {"cubic_cell_side_angstrom": 10.87, "positions_angstrom": {"Al": [[1.354, 6.513, 4.788], [3.392, 7.817, 2.538], [3.655, 1.014, 7.406], [0.583, 8.861, 3.762], [8.771, 10.331, 9.824], [5.57, 10.753, 5.921], [2.613, 3.848, 8.481], [8.156, 1.376, 7.599], [2.446, 4.999, 2.518], [8.407, 2.136, 10.794], [4.462, 1.937, 10.293], [4.666, 8.876, 8.512], [8.1, 0.056, 4.878], [6.095, 5.247, 5.266], [8.771, 5.748, 9.418], [10.749, 4.706, 2.598], [5.587, 6.358, 2.234], [5.262, 9.719, 3.177]], "O": [[9.235, 4.885, 7.957], [5.746, 3.64, 5.026], [1.727, 9.557, 0.474], [9.203, 3.791, 5.697], [3.772, 4.961, 7.682], [4.718, 6.193, 5.673], [8.269, 7.453, 4.097], [10.139, 2.695, 10.848], [7.248, 0.352, 6.48], [0.534, 0.869, 1.335], [3.301, 7.694, 0.741], [2.221, 1.098, 6.481], [9.219, 5.485, 2.907], [3.342, 9.595, 2.716], [8.617, 9.654, 8.226], [10.571, 2.992, 2.416], [2.981, 8.916, 9.353], [1.857, 7.585, 3.466], [10.159, 5.633, 10.408], [6.43, 8.478, 7.709], [0.483, 2.478, 5.006], [1.281, 7.278, 10.283], [2.696, 3.389, 2.205], [1.847, 4.689, 9.806], [6.555, 10.265, 4.33], [3.073, 3.205, 5.131], [6.714, 5.652, 3.609], [1.042, 5.401, 1.368], [1.485, 9.942, 4.708], [7.196, 5.099, 9.853], [4.71, 2.028, 3.355], [5.226, 3.52, 10.072], [5.653, 5.148, 0.974], [2.309, 6.41, 6.209], [3.69, 1.49, 0.878], [7.257, 3.24, 0.577], [8.291, 7.384, 9.066], [3.478, 2.158, 8.793], [1.492, 3.515, 7.219], [10.714, 9.324, 2.286], [4.051, 7.43, 7.694], [4.835, 1.544, 6.098], [5.721, 0.7, 10.213], [8.612, 7.75, 6.659], [7.395, 5.341, 6.402], [5.201, 7.966, 2.882], [5.642, 10.345, 1.554], [7.433, 6.91, 1.751], [9.721, 1.482, 6.877], [10.244, 10.024, 10.563], [8.93, 1.259, 1.416], [9.337, 9.668, 4.917], [1.116, 5.082, 3.817], [7.52, 9.966, 0.061], [7.563, 3.062, 7.494], [2.447, 1.024, 3.306], [4.601, 10.379, 7.516], [4.221, 10.256, 4.782], [10.727, 7.549, 4.933], [5.359, 9.113, 10.162], [3.822, 6.01, 2.668], [8.346, 1.144, 9.356], [8.915, 1.493, 4.381]], "P": [[6.015, 10.232, 0.09], [8.338, 4.247, 6.909], [8.003, 6.38, 3.026], [2.372, 8.357, 10.602], [6.324, 4.285, 10.8], [3.715, 6.24, 6.846], [10.306, 1.961, 1.332], [7.906, 8.326, 7.945]], "Si": [[2.795, 10.482, 3.995], [1.783, 2.563, 5.964], [9.224, 8.129, 5.229], [3.383, 1.973, 2.364], [0.285, 10.117, 0.973], [0.874, 5.679, 10.588], [4.571, 2.618, 4.874], [9.837, 2.23, 5.463]]}}, "structure_relaxed_by_dft": {"cubic_cell_side_angstrom": 10.888, "positions_angstrom": {"Al": [[1.356, 6.527, 4.801], [3.405, 7.832, 2.548], [3.664, 1.018, 7.423], [0.594, 8.867, 3.76], [8.778, 10.352, 9.836], [5.573, 10.767, 5.926], [2.608, 3.859, 8.494], [8.165, 1.371, 7.61], [2.451, 5.015, 2.526], [8.432, 2.137, 10.812], [4.463, 1.953, 10.306], [4.678, 8.887, 8.52], [8.096, 0.063, 4.881], [6.111, 5.247, 5.275], [8.777, 5.754, 9.443], [10.77, 4.712, 2.608], [5.6, 6.371, 2.249], [5.268, 9.744, 3.17]], "O": [[9.237, 4.885, 7.984], [5.747, 3.645, 5.028], [1.725, 9.573, 0.451], [9.237, 3.796, 5.726], [3.761, 4.972, 7.689], [4.738, 6.192, 5.696], [8.31, 7.445, 4.105], [10.168, 2.692, 10.863], [7.25, 0.35, 6.489], [0.533, 0.868, 1.337], [3.297, 7.71, 0.752], [2.229, 1.098, 6.494], [9.233, 5.484, 2.904], [3.347, 9.612, 2.722], [8.621, 9.66, 8.247], [10.606, 2.999, 2.408], [2.995, 8.904, 9.374], [1.871, 7.596, 3.479], [10.17, 5.649, 10.431], [6.441, 8.494, 7.718], [0.482, 2.471, 5.016], [1.284, 7.29, 10.308], [2.725, 3.407, 2.224], [1.848, 4.704, 9.822], [6.556, 10.293, 4.325], [3.074, 3.2, 5.141], [6.736, 5.667, 3.628], [1.045, 5.404, 1.373], [1.482, 9.961, 4.706], [7.2, 5.112, 9.881], [4.718, 2.012, 3.366], [5.234, 3.534, 10.108], [5.685, 5.147, 0.999], [2.332, 6.44, 6.21], [3.691, 1.505, 0.874], [7.279, 3.241, 0.565], [8.295, 7.382, 9.062], [3.486, 2.176, 8.801], [1.486, 3.517, 7.233], [10.749, 9.33, 2.282], [4.073, 7.433, 7.708], [4.84, 1.54, 6.109], [5.713, 0.706, 10.228], [8.615, 7.777, 6.662], [7.417, 5.336, 6.404], [5.214, 7.985, 2.886], [5.632, 10.356, 1.54], [7.454, 6.924, 1.767], [9.731, 1.471, 6.887], [10.247, 10.049, 10.584], [8.952, 1.27, 1.423], [9.331, 9.692, 4.911], [1.12, 5.097, 3.825], [7.519, 10.004, 0.054], [7.583, 3.058, 7.495], [2.449, 1.028, 3.306], [4.601, 10.394, 7.525], [4.225, 10.276, 4.788], [10.752, 7.575, 4.942], [5.37, 9.135, 10.167], [3.835, 6.023, 2.674], [8.357, 1.149, 9.369], [8.907, 1.51, 4.395]], "P": [[6.014, 10.258, 0.08], [8.355, 4.248, 6.924], [8.024, 6.384, 3.035], [2.377, 8.366, 10.623], [6.339, 4.293, 10.83], [3.727, 6.251, 6.858], [10.331, 1.965, 1.334], [7.915, 8.335, 7.955]], "Si": [[2.798, 10.503, 4.001], [1.783, 2.563, 5.978], [9.244, 8.152, 5.236], [3.391, 1.978, 2.368], [0.285, 10.134, 0.966], [0.87, 5.69, 10.612], [4.575, 2.616, 4.884], [9.852, 2.228, 5.474]]}}, "run_times": ["melt and quench on the learned potential PET-MAD-S 1.6 (with VASP's single points, to correct its pressure), 6 runs (97 to 102 atoms): 7,301 to 9,218 s each on 4 vCPUs (AMD EPYC).", "r²SCAN+rVV10 relaxation in VASP, 6 runs (97 to 102 atoms): 238 to 411 s each on 16 vCPUs (AMD EPYC, Intel Xeon).", "r²SCAN response to a field in VASP, 4 runs (97 to 102 atoms): 539 to 1,636 s each on 16 vCPUs (AMD EPYC, Intel Xeon).", "r²SCAN+rVV10 force constants in VASP, 4 runs (97 to 102 atoms): 433 to 1,161 s each on 16 vCPUs (AMD EPYC, Intel Xeon).", "r²SCAN+rVV10 elastic constants in VASP, 6 runs (97 to 102 atoms): 563 to 1,877 s each on 16 vCPUs (AMD EPYC, Intel Xeon).", "HSE06 levels in VASP, 4 runs (97 to 102 atoms): 89 to 182 s each on 16 vCPUs (AMD EPYC, Intel Xeon).", "r²SCAN optical spectrum in VASP, 4 runs (97 to 102 atoms): 284 to 1,060 s each on 16 vCPUs (AMD EPYC, Intel Xeon).", "r²SCAN response to a field in VASP (again, by damped steps, as the Born charges had missed their sum rule), 2 runs (97 to 102 atoms): 2,778 to 3,059 s each on 16 vCPUs (AMD EPYC, Intel Xeon)."]}